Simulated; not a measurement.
{"formula": "ScSb0.733As0.267", "space_group": "Fm-3m", "property": "random alloy", "of": {"alloy": "ScSb1-xAsx", "x": 0.267}, "method": {"name": "r²SCAN+rVV10 on a special quasirandom cell of 60 atoms, at 0 K and without the entropy of mixing", "program": "Our DFT code, and icet 4.0 for the arrangement", "known_error": "We have no test on such alloys, and in our tests on eight alloys of two metals, the mixing energy missed the measured or fitted one by 17 meV per atom on average, and by 48 in Cu–Au."}, "notes": ["Neither end member was found to have moments, and the cell was calculated without spin.", "The distances are means over each shared site's 6 nearest atoms.", "The formation energy is relative to hcp Sc (ferromagnetic in r²SCAN+rVV10, unlike the real metal; the moments lower that metal by about 40 meV per Sc atom), grey As and rhombohedral Sb."], "values": {"mixing_energy_meV_per_atom": 25.0, "interaction_parameter_eV_per_shared_site": 0.256, "formation_energy_eV_per_atom": -1.234, "density_g_per_cm3": 5.37, "volume_Å3_per_atom": 23.83, "volume_above_vegards_law_percent": 0.2, "mean_nearest_neighbour_distances_Å": {"Sc–Sb": 2.91, "Sc–As": 2.8}}, "structure": {"cell": {"a": 5.755}, "sites": [["Sc", "4a", 0, 0, 0], [{"Sb": 0.733, "As": 0.267}, "4b", 0.5, 0.5, 0.5]], "relaxed_in": "r²SCAN+rVV10", "starting_structure": "one between the relaxed ScSb and ScAs, both begun in the structure of ScSb, which is a measured one from the Crystallography Open Database"}, "ground_state": {"method": "r²SCAN+rVV10", "program": "our DFT code", "energy_above_hull_meV_per_atom": 25}, "repeats": [{"of": "a random alloy's supercell", "report": ["VASP and our DFT code each calculated the alloy's cell and its end members' again in r²SCAN+rVV10, with the atoms held. The cell had fewer k-points than for its values, whose error the two codes share.", "VASP's mixing energy is 0.2 meV per atom higher, and its forces on the cell differ by up to 0.01 eV/Å."], "run_times": {"this_calculation": ["Our DFT code, r²SCAN+rVV10 single point (60 atoms, 36 k-points): 2.3 min on 16 vCPUs (AMD EPYC).", "Our DFT code, r²SCAN+rVV10 single point, 2 runs (2 atoms): 5 s (17×17×17 k-mesh) and 7 s (16×16×16 k-mesh) on 4 vCPUs (AMD EPYC)."]}}], "notes_on_the_results": {"notes": ["The mixing energy takes the end members on the cell's own k-points, and would be 25.3 meV per atom with them on their usual meshes. In our tests on small cells of metals, the k-points left errors of up to 4 meV per atom in the mixing energy.", "The structure is the supercell's average, in ScSb's symmetry, and the atoms lie up to 0.18 Å from its sites. A learned potential took the relaxation's first steps, and DFT finished it."]}, "run_times": {"this_property": ["Our DFT code, r²SCAN+rVV10 single point, 4 runs (2 atoms): from 4 s (10×10×10 k-mesh, spin-polarised, light settings) to 6 s (6×6×6 k-mesh, spin-polarised) on 4 vCPUs (AMD EPYC), summing to 19 s.", "Our DFT code, r²SCAN+rVV10 relaxation, 2 runs (2 atoms, 4 steps): 8 s (12×12×12 k-mesh) and 12 s (16×16×16 k-mesh) on 4 vCPUs (AMD EPYC).", "Our DFT code, r²SCAN+rVV10 single point with band energies (2 atoms, 1,024 k-points, bands at 145 k-points): 5 s on 4 vCPUs (AMD EPYC).", "Our DFT code, r²SCAN+rVV10 single point with density of states (2 atoms, 14×14×14 k-mesh): 5 s on 4 vCPUs (AMD EPYC).", "Our DFT code, r²SCAN+rVV10+SOC single point with density of states (2 atoms, 14×14×14 k-mesh): 7 s on 16 vCPUs (AMD EPYC).", "The learned potential PET-MAD, first guess at the structure, which DFT may not use (2 atoms): 16 s on 4 vCPUs (AMD EPYC).", "Our DFT code, r²SCAN+rVV10 single point, 6 runs (2 atoms): from 5 s (6×6×6 k-mesh, spin-polarised) to 13 s (2,400 k-points) on 4 vCPUs (AMD EPYC), summing to 46 s.", "Our DFT code, r²SCAN+rVV10 single point (60 atoms, 80 k-points): 2.8 min on 16 vCPUs (AMD EPYC).", "Our DFT code, r²SCAN+rVV10 relaxation, 2 runs (2 atoms): 10 s (13×13×13 k-mesh, 4 steps) and 11 s (17×17×17 k-mesh, 3 steps) on 4 vCPUs (AMD EPYC).", "Our DFT code, r²SCAN+rVV10 relaxation (60 atoms, 36 k-points, 4 steps): 2.3 min on 16 vCPUs (AMD EPYC).", "Our DFT code, r²SCAN+rVV10 single point with band energies (2 atoms, 10×10×10 k-mesh, bands at 177 k-points): 4 s on 4 vCPUs (AMD EPYC).", "The learned potential PET-MAD, relaxations of the shaken end members, with the choice of their supercell, 2 runs: 30 s (60 atoms) and 48 s (110 atoms) on 4 vCPUs (AMD EPYC).", "Our DFT code, HSE06 single point with band energies, 2 runs (2 atoms, 7×7×7 k-mesh, bands at 2 k-points): 6 to 7 s each on 16 vCPUs (AMD EPYC).", "icet and the learned potential PET-MAD, search for a special quasirandom structure, and its relaxation to start DFT from (60 atoms): 32 s on 4 vCPUs (AMD EPYC).", "Together these used 1.7 vCPU-hours.", "Of these, the runs added for a random alloy's supercell (methods run: r²SCAN+rVV10, a learned potential, HSE06) used 1.7 vCPU-hours.", "A calculation may also rest on runs that weren't added for it.", "Its runs, timed or not, include those on its pure end members."]}}